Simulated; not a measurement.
{"formula": "K4BeF6", "space_group": "Cc", "property": "orbital make-up of the electronic states", "method": {"name": "r²SCAN, with Löwdin's projections of the states", "program": "our DFT code", "known_error": "In our tests on 61 crystals, our DFT code and VASP agreed within 0.05 eV on a centre and 1 point on a share nine times in ten, but another choice of orbitals often changes a share by 10 to 60% of itself, and typically moves a centre by 0.1 eV, or by 0.3 for an early metal's d and 0.7 for a metal's p."}, "notes": ["Our DFT code projects the states on free atoms' orbitals, made orthogonal by Löwdin's method, and our own script averages over energy, so counts and shares are approximate.", "A shell's centre is the mean energy of the middle 80% of its filled states, over all its element's atoms, and its marks are the means around their 10% and 90% points. Its count includes its share of the bonds, so a formally empty shell has one too.", "What a shell has below the lowest energy that is counted, as in the 2s bands of N, O and F, is left out, so its count can be short.", "Energies are from the valence-band top, and states are counted down to −12 eV, or −17 for K 3p. A shell may have gaps between its marks, so its centre is a mean and needn't be a level. Weight in a distant band can pull a mark far out, and the centre too.", "The shares of the highest filled and the lowest empty state are means over any states that are degenerate with them. Those within 0.3 eV can differ, since a flatter band nearby can outweigh that state.", "The remaining notes are on the crystal's structure and ground state.", "The gap of a halide in r²SCAN is typically 25 to 35% too narrow, by our tests."], "caution": "Some of these results are doubtful; see the notes after them.", "values": {"filled_shells": {"K 3p": {"electrons_per_atom": 6.0, "centre_eV": -10.24, "lower_mark_eV": -10.5, "upper_mark_eV": -10.0}, "F 2p": {"electrons_per_atom": 5.8, "centre_eV": -1.52, "lower_mark_eV": -3.5, "upper_mark_eV": -0.1}}, "shares_within_0.3_eV_of_the_valence_band_top_percent": {"F 2p": 97, "the rest": 3}, "shares_within_0.3_eV_of_the_conduction_band_bottom_percent": {"F 2p": 1, "the rest": 99}, "shares_of_the_highest_filled_state_percent": {"F 2p": 98, "the rest": 2}, "shares_of_the_lowest_empty_state_percent": {"the rest": 100}}, "structure": {"cell": {"a": 13.27, "b": 5.897, "c": 9.574, "beta": 105.4}, "sites": [["K", "4a", 0, 0.0878, 0], ["K", "4a", 0.0349, 0.4112, 0.3245], ["K", "4a", 0.1955, 0.2185, 0.7486], ["K", "4a", 0.3077, 0.2866, 0.1387], ["Be", "4a", 0.2922, 0.1982, 0.4767], ["F", "4a", 0.0047, 0.1512, 0.7351], ["F", "4a", 0.1854, 0.0869, 0.4737], ["F", "4a", 0.1159, 0.4201, 0.0959], ["F", "4a", 0.28, 0.4347, 0.4023], ["F", "4a", 0.3567, 0.2297, 0.6356], ["F", "4a", 0.3528, 0.0415, 0.3974]], "relaxed_in": "r²SCAN", "starting_structure": "a calculated one from the Alexandria database"}, "ground_state": {"method": "r²SCAN", "program": "our DFT code", "energy_above_hull_meV_per_atom": 56, "magnetic_order": "none"}, "notes_on_the_results": {"notes": ["The highest energy at which K 3p holds most of the states is −9.94 eV, and the next band begins 5.85 eV above that.", "The rest of the states lies in shells that aren't named, such as most elements' outer s, or in no orbital, as between the atoms. At the conduction-band bottom it is so large that the named shells are a poor description. Most metals' empty p shells aren't projected on, so their neighbours' counts and shares take in part of that weight.", "The remaining notes are on the crystal's structure and ground state.", "The crystal's relaxation moved far from the starting structure."]}, "run_times": {"this_property": ["Our DFT code, r²SCAN single point with density of states (22 atoms, 75 k-points, 726-point k-mesh for the density of states): 64 s on 16 vCPUs (AMD EPYC)."]}}